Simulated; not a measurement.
{"formula": "Ba2AgSe3", "space_group": "Cmcm", "property": "relaxed structure and formation energy", "method": {"name": "r²SCAN+rVV10", "program": "dft"}, "notes": ["A learned potential took the relaxation's first steps, and DFT finished it. No distortion of lower symmetry was looked for, except any that an order of spins or orbitals brings, so the crystal may be unstable against one.", "The hull is built from a list of measured and predicted phases of these elements, in the same method. Most of those were relaxed by a learned potential and then loosely by DFT, which in a few left the potential's cell as it was.", "In our tests the cohesive energies of 22 transition metals missed by 0.4 eV per atom on average, and a compound carries its elements' errors in proportion.", "The states at the Fermi level are averaged over about 0.1 eV.", "A label such as Ba1 counts that element's sites, in the structure's order.", "The formation energy is relative to fcc Ag, bcc Ba and trigonal Se.", "Our list of phases has no other structure of this formula, so none was compared."], "values": {"formation_energy_eV_per_atom": -1.527, "energy_above_hull_meV_per_atom": 119, "cohesive_energy_eV_per_atom": 4.15, "band_gap_eV": 0.0, "states_at_fermi_level_per_eV_per_atom": 0.62, "unenhanced_sommerfeld_coefficient_mJ_per_K2_per_mol_of_atoms": 1.46, "density_g_per_cm3": 5.55, "volume_Å3_per_atom": 30.91, "magnetic_order": "none", "dimensions_of_bonding": 3, "is_polar": false, "nearest_neighbours_Å": {"Ag–Se": 2.62, "Ba–Se": 3.2}, "neighbours": {"Ag": "4 Se (2 at 2.62 and 2 at 2.65 Å) [AgSe₄ tetrahedron, angles 103 to 120°]", "Ba1": "6 Se (2 at 3.20 and 4 at 3.28 Å) [BaSe₆ octahedron, angles 83 to 97°]", "Ba2": "6 Se at 3.31 Å [BaSe₆ trigonal prism; 3 more Se at 4.20 to 4.25 Å]", "Se1": "2 Ag at 2.62 Å (120° apart) and 4 Ba (2 at 3.20 and 2 at 3.31 Å)", "Se2": "1 Ag at 2.65 Å and 4 Ba (2 at 3.28 and 2 at 3.31 Å)"}, "shortest_distances_of_other_pairs_Å": {"Ag–Ba": 3.67}, "lowest_mixture_of_other_formulas": [{"formula": "BaSe", "space_group": "Fm-3m", "share_of_atoms": 0.417, "formation_energy_eV_per_atom": -2.395, "structure_is_from": "the Materials Project"}, {"formula": "BaAg2Se2", "space_group": "Pnma", "share_of_atoms": 0.417, "formation_energy_eV_per_atom": -1.047, "structure_is_by_analogy": true}, {"formula": "BaSe3", "space_group": "P-42_1m", "share_of_atoms": 0.167, "formation_energy_eV_per_atom": -1.266, "structure_is_from": "the Materials Project"}], "energy_above_that_mixture_meV_per_atom": 119}, "structure": {"cell": {"a": 4.541, "b": 13.227, "c": 12.352}, "sites": [["Ag", "4c", 0, 0.4639, 0.25], ["Ba", "4a", 0, 0, 0], ["Ba", "4c", 0, 0.7456, 0.25], ["Se", "4c", 0, 0.0634, 0.25], ["Se", "8f", 0, 0.3386, 0.0824]], "relaxed_in": "r²SCAN+rVV10", "before_relaxation": {"source": "a calculated one from the Alexandria database", "space_group": "Cmcm", "cell": {"a": 4.564, "b": 13.787, "c": 12.474}, "sites": [["Ag", "4c", 0, 0.4684, 0.25], ["Ba", "4a", 0, 0, 0], ["Ba", "4c", 0, 0.7479, 0.25], ["Se", "4c", 0, 0.0697, 0.25], ["Se", "8f", 0, 0.3436, 0.0857]]}}, "notes_on_the_results": {"notes": ["Through its 4 Se, Ag shares edges with 7 Ba, and corners with 2 Ag (Ag–Se–Ag 120°) and 2 Ba. Through its 6 Se, Ba1 shares edges with 4 Ag and 4 Ba, and corners with 10 Ba (Ba–Se–Ba 101 to 156°). Through its 6 Se, Ba2 shares faces with 2 Ba, edges with 3 Ag and 2 Ba, and corners with 2 Ag and 8 Ba (Ba–Se–Ba 101 to 156°).", "No lower state came from starting with parallel spins."], "on_the_method": {"known_error": "On compounds with a large volume per atom in our tests, it missed measured formation enthalpies by 0.06 eV per atom and volumes by 1.7% on average. Its competing phases and elements may have used any of our builds. Put on one zero, their energies agreed within 0.13 meV per atom in nine of ten, but about one magnetic run in fifty ended in another state."}}, "run_times": {"relaxation_and_ground_state": ["The learned potential PET-MAD, first guess at the structure, which DFT may not use (12 atoms): 17 s on 4 vCPUs (AMD EPYC).", "r²SCAN+rVV10 single point, 2 runs (12 atoms): 20 s (96 k-points, light settings) and 29 s (24 k-points, spin-polarised) on 4 vCPUs (Intel Xeon).", "r²SCAN+rVV10 single point, 3 runs (12 atoms): from 12 s (288 k-points) to 13 s (96 k-points, spin-polarised, light settings) on 16 vCPUs (Intel Xeon), summing to 37 s.", "r²SCAN+rVV10 relaxation (12 atoms, 96 k-points, 7 steps): 22 s on 16 vCPUs (Intel Xeon).", "r²SCAN+rVV10 single point with band energies (12 atoms, 162 k-points, bands at 131 k-points): 24 s on 16 vCPUs (Intel Xeon).", "Together these used 27 vCPU-minutes."]}}